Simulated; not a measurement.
{"formula": "TiAl", "space_group": "P4/mmm", "property": "relaxed structure and ground state", "method": {"name": "rev-vdW-DF2", "program": "VASP 6.6.1", "in_general": "The crystal is relaxed with density functional theory in VASP, a plane-wave PAW code, using rev-vdW-DF2, a nonlocal van der Waals functional, with spin. DFT starts from a learned potential's guess (PET-MAD or PET-OMat) where that lies near the starting structure, and from the starting structure too where the guess goes far. A few collinear magnetic orders are tried wherever a moment survives, and the relaxation keeps the starting symmetry unless such an order lowers it. All this is at 0 K, for perfectly ordered crystals, without zero-point energy, spin–orbit coupling or a Hubbard U. VASP gives the energies, forces and stresses, and our own optimiser moves the atoms and the cell, with the stress corrected for the finite cutoff."}, "structure": {"cell": {"a": 2.807, "c": 4.061}, "sites": [["Ti", "1a", 0, 0, 0], ["Al", "1d", 0.5, 0.5, 0.5]], "relaxed_in": "rev-vdW-DF2", "starting_structure": "a calculated one from the Materials Project", "before_relaxation": {"space_group": "P4/mmm", "cell": {"a": 2.811, "c": 4.066}, "sites": [["Ti", "1a", 0, 0, 0], ["Al", "1d", 0.5, 0.5, 0.5]]}}, "values": {"volume_Å3_per_atom": 16.0, "density_g_per_cm3": 3.88, "formation_energy_eV_per_atom": -0.408, "band_gap_eV": 0.0, "magnetic_order": "none"}, "notes_on_the_results": {"notes": ["Relaxed TiAl: space group P4/mmm, 2 atoms in the primitive cell, 16.00 Å³ per atom, 3.88 g/cm³", "Neighbours: Ti has 4 Ti at 2.81 Å and 8 Al at 2.84 Å [cuboctahedron]. Al has 4 Al at 2.81 Å and 8 Ti at 2.84 Å [cuboctahedron].", "Formation energy: −0.408 eV per atom, from ω-Ti (space group P6/mmm; rev-vdW-DF2 puts this form 11 meV per atom lower than hcp Ti) and fcc Al (space group Fm-3m).", "Magnetism: no moments. No lower state came from starting with parallel or opposed spins.", "Band gap (rev-vdW-DF2): none, so it is a metal. The density of states at the Fermi level, averaged over about 0.1 eV, is 0.89 per eV per atom."]}, "run_times": {"this_calculation": ["VASP, rev-vdW-DF2 single point, 9 runs (light settings): from 12 s (2 atoms, 150 k-points, spin-polarised) to 57 s (2 atoms, 1,200 k-points) on 16 vCPUs, summing to 4.3 min.", "The learned potential PET-OMat, finite-difference Hessian to precondition DFT's relaxation, 2 runs (2 atoms): 11 s each on 4 vCPUs (AMD EPYC).", "VASP, rev-vdW-DF2 relaxation, 2 runs (2 atoms, 3 steps): 32 s (1,372 k-points) and 51 s (3,388 k-points) on 16 vCPUs (AMD EPYC).", "VASP, rev-vdW-DF2 single point with band energies (2 atoms, 1,372 k-points, bands at 298 k-points): 21 s on 16 vCPUs (AMD EPYC).", "Together these used 99 vCPU-minutes."]}}